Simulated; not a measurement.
{"formula": "Ti8O2N3", "space_group": "C2/m", "property": "relaxed structure and formation energy", "method": {"name": "r²SCAN", "program": "dft", "known_error": "On compounds other than oxides and halides in our tests, it missed measured formation enthalpies by 0.06 eV per atom and volumes by 1.6% on average. Its competing phases and elements may have used any of our builds. Put on one zero, their energies agreed within 0.13 meV per atom in nine of ten, but about one magnetic run in fifty ended in another state."}, "notes": ["A learned potential took the relaxation's first steps, and DFT finished it. No distortion of lower symmetry was looked for, except any that an order of spins or orbitals brings, so the crystal may be unstable against one.", "The hull is built from a list of measured and predicted phases of these elements, in the same method. Most of those were relaxed by a learned potential and then loosely by DFT, which in a few left the potential's cell as it was.", "In our tests the cohesive energies of 22 transition metals missed by 0.4 eV per atom on average, and a compound carries its elements' errors in proportion.", "The states at the Fermi level are averaged over about 0.1 eV.", "A label such as Ti1 counts that element's sites, in the structure's order.", "The formation energy is relative to ω-Ti (lower in r²SCAN than its usual form), O₂ molecules and N₂ molecules.", "Our list of phases has no other structure of this formula, so none was compared."], "caution": "Some of these results are doubtful; see the notes after them.", "values": {"formation_energy_eV_per_atom": -1.799, "energy_above_hull_meV_per_atom": 73, "cohesive_energy_eV_per_atom": 6.22, "band_gap_eV": 0.0, "states_at_fermi_level_per_eV_per_atom": 0.57, "unenhanced_sommerfeld_coefficient_mJ_per_K2_per_mol_of_atoms": 1.35, "density_g_per_cm3": 5.1, "volume_Å3_per_atom": 11.45, "magnetic_order": "none", "dimensions_of_bonding": 3, "is_polar": false, "nearest_neighbours_Å": {"Ti–N": 2.06, "Ti–O": 2.11}, "neighbours": {"Ti1": "3 N (2 at 2.07 and 1 at 2.09 Å), 1 O at 2.15 Å and 12 Ti at 2.89 to 3.05 Å", "Ti2": "2 N at 2.07 Å, 1 O at 2.11 Å and 12 Ti at 2.86 to 3.06 Å", "Ti3": "2 N at 2.06 and 2.09 Å, 2 O at 2.12 Å and 12 Ti at 2.87 to 3.06 Å", "O": "6 Ti (1 at 2.11, 4 at 2.12 and 1 at 2.15 Å)", "N1": "6 Ti (4 at 2.06 and 2 at 2.09 Å)", "N2": "6 Ti (4 at 2.07 and 2 at 2.09 Å)"}, "lowest_mixture_of_other_formulas": [{"formula": "Ti2N", "space_group": "P4_2/mnm", "share_of_atoms": 0.692, "formation_energy_eV_per_atom": -1.458, "structure_is_from": "the Materials Project"}, {"formula": "TiO", "space_group": "P-62m", "share_of_atoms": 0.308, "formation_energy_eV_per_atom": -2.804, "structure_is_from": "the Materials Project"}], "energy_above_that_mixture_meV_per_atom": 73}, "structure": {"cell": {"a": 10.31, "b": 5.907, "c": 5.215, "beta": 110.46}, "sites": [["Ti", "4i", 0.122, 0, 0.754], ["Ti", "4i", 0.3768, 0, 0.2635], ["Ti", "8j", 0.1193, 0.2503, 0.2472], ["O", "4i", 0.2486, 0, 0.5014], ["N", "2a", 0, 0, 0], ["N", "4h", 0, 0.2463, 0.5]], "relaxed_in": "r²SCAN", "before_relaxation": {"source": "a calculated one from the Alexandria database", "space_group": "C2/m", "cell": {"a": 10.398, "b": 5.953, "c": 5.235, "beta": 110.77}, "sites": [["Ti", "4i", 0.1216, 0, 0.7538], ["Ti", "4i", 0.3765, 0, 0.2642], ["Ti", "8j", 0.1194, 0.2485, 0.25], ["O", "4i", 0.2494, 0, 0.5027], ["N", "2a", 0, 0, 0], ["N", "4h", 0, 0.2474, 0.5]]}}, "notes_on_the_results": {"notes": ["In a separate calculation of its elastic constants at 0 K, a strain lowered the structure's energy, so it came out mechanically unstable. These values are for it undistorted.", "Through its 1 O and 3 N, Ti1 shares edges with 5 Ti, and corners with 10 Ti (Ti–N/O–Ti 91 to 180°). Through its 1 O and 2 N, Ti2 shares edges with 3 Ti, and corners with 9 Ti (Ti–N/O–Ti 89 to 179°). Through its 2 O and 2 N, Ti3 shares edges with 5 Ti, and corners with 10 Ti (Ti–N/O–Ti 88 to 180°).", "No lower state came from starting with parallel or opposed spins."]}, "run_times": {"relaxation_and_ground_state": ["The learned potential PET-MAD, first guess at the structure, which DFT may not use (13 atoms): 16 s on 4 vCPUs (AMD EPYC).", "r²SCAN single point, 11 runs: from 13 s (13 atoms, 216 k-points, light settings) to 68 s (26 atoms, 108 k-points, spin-polarised, light settings) on 4 vCPUs, summing to 7.1 min.", "r²SCAN relaxation (13 atoms, 288 k-points, 7 steps): 49 s on 4 vCPUs (Intel Xeon 6975P-C).", "r²SCAN single point with band energies (13 atoms, 336 k-points, bands at 430 k-points): 39 s on 4 vCPUs (Intel Xeon 6975P-C).", "Together these used 35 vCPU-minutes."]}}